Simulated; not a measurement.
{"property": "core-level binding energies and their shifts (XPS)", "surface": "bare β-Si₃N₄(0001)", "species": "SiH2(NHtBu)2 (bis(tert-butylamino)silane), adsorbed whole. 2 of its N are each bonded to 1 Si of the surface; its Si is bonded to 1 N of the surface. It donates 2 hydrogen bonds.", "structure_from": "r²SCAN+rVV10 in our DFT code relaxed it, after a search with a learned potential. It's the lowest structure found in which the adsorbate stays whole, but the search also met a lower product of a reaction. In that functional it lies at -5.66 eV from the clean slab and the free adsorbate.", "series": ["Core levels after adsorption of the disubstituted silanes, SiH2X2, on bare β-Si₃N₄(0001), changing the group X", "Core levels after adsorption of SiH2(NHtBu)2 on β-Si₃N₄(0001), changing how the surface is ended"], "slab": "The slab was cut from the bulk crystal, with five atomic planes. Its lowest layers are held at the bulk's places, and their cut bonds are capped with H. Its top was annealed with the learned potential PET-MAD-S 1.6, and r²SCAN+rVV10 then chose among several forms. Here its cell has 46 Si, 62 N, 40 H and 8 C in all, on 1.50 nm², which makes 0.67 of the added species per nm². This is the cleaved face, whose threefold Si and twofold N atoms have states in the gap. The crystal's own narrow channels run straight through the slab, to its held back. The clean face is metastable, as a rearranged form of a slab of 123 atoms lies about 1.5 eV lower in r²SCAN+rVV10.", "definition": "A binding energy is the energy that takes one electron out of that atom's core shell, with the other electrons relaxed and the nuclei held, as in the main line of an X-ray photoelectron spectrum (XPS). It counts from the clean face's vacuum level, with the substrate's own lines held where they are on the clean face, as spectra are aligned in practice. A measured spectrum counts from the sample's Fermi level, and so lies several eV lower, so it's the distances between the lines here, the substrate's included, that compare with one. A shift is this line less the other, so that a positive one is a higher binding energy. Its initial-state part is the change in the depth of the shell's Kohn–Sham level without a hole, and its final-state part is the rest, which is negative where the hole is better screened. Satellites, multiplets and vibrations are left out.", "method": "Plane-wave PAW DFT in VASP 6.6.1, in r²SCAN, HSE06 and PBEsol, all on that one structure, with a cutoff of 450 eV, real-space projectors, Gaussian smearing of 0.05 eV, the Γ point, and the Coulomb kernel cut off across the vacuum. The PAW files are Si_GW, N_GW, H and C. Each energy is the difference of two self-consistent total energies, with and without the hole (ΔSCF). The hole is spherical and has no spin, and the rest of the core is frozen. The runs have no spin. The electron leaves the slab. Our own classical correction turns the thin slab, with a hole in every cell, into a thick solid with one hole. It treats the hole as a charge in a layered dielectric (after Komsa and Pasquarello, Phys. Rev. Lett. 110, 095505, 2013), whose permittivity is the slab's own answer to a field in r²SCAN. With a hole the bands' fillings are held, with few or no empty bands, so VASP's warnings of too few bands and of their order are expected. The energy is minimised until a step gains under 3 meV, or for at most 16 steps (twice, if those still gain over 30), in PBEsol from the ground state's orbitals, and then in each other functional from the last one's. That aims at the state which grows out of the ground state, though where the hole pulls an empty level down, electrons can drift into it. Charges are Bader's, from critic2, and count the hole's own. They're only a rough guide to a shift, since a hole makes its atom's basin swell, and the border between two atoms of one element moves easily. So a species' gain of Bader electrons overstates what the hole draws from the slab, most of all where its atom is bonded to the surface. A bond here is a distance within about 0.4 Å of the sum of two covalent radii.", "scale": "The calculation gives only differences, so each functional is made to match one measured line of each element, which no shift depends on: Si 2p3/2 at 107.1 eV in SiH4 gas (our estimate from the 107.3 eV that Ozaki et al., 2016 give for Si 2p, which we take for the doublet's centre); N 1s at 405.52 eV in NH3 gas (as given by Jana and Herbert, 2023); C 1s at 290.84 eV in CH4 gas (as given by Wang and Chong, 2025).", "known_errors": "Our lab check was on OH, water and small molecules on oxides, half of them on TiO₂. r²SCAN missed 14 measured shifts between two lines of one element in one sample by 0.30 eV on average, or 11% of their mean size (HSE06 by 0.31 eV and PBEsol by 0.29 eV), and by 1.1 at most, and had the right sign in 14 of the 14 of 0.2 eV or more. It missed 4 distances between lines of unlike elements by 0.34 eV on average, or 0.16% (HSE06 by 0.26 eV and PBEsol by 0.53 eV), and by 0.5 at most. That met our own marks. It had no case like this one, with such a species on this sort of substrate, so these values' errors may be larger. On the molecules by which we chose the PAW files, r²SCAN's shifts differed on average from those of all-electron PySCF, whose whole core relaxes, by 0.18 eV for Si (7%; 6 molecules; 0.11 eV in the final-state part alone), 0.04 eV for N (1%; 8 molecules; 0.02 eV in the final-state part alone) and 0.05 eV for C (1%; 10 molecules; 0.03 eV in the final-state part alone). In tests on a few insulators and semiconductors, a line moved by 0.03 eV on average and 0.16 at most with the holes twice as far apart, at the same coverage (21 holes, in PBEsol); by 0.03 eV on average and 0.10 at most with a thicker slab (9 holes, in PBEsol); by 0.01 eV on average and 0.08 at most with a finer k-mesh (15 holes, in PBEsol); by 0.03 eV on average and 0.13 at most with a cutoff of 600 eV and exact projectors (9 holes, in r²SCAN). Between our thin slabs of one compound, the distance of the substrate's own lines from each other varies by up to about 0.4 eV (0.7 in SrTiO₃). No shift of a surface species from a free molecule was checked against measurements, and such a one also has the error of the face's vacuum level. The lines are for this coverage, and include the field of the species in the other cells. In three PBEsol tests outside metals, a quarter of the coverage moved a line by 0.14 to 0.37 eV, or 14 to 27% of the species' change to the vacuum level. A line also depends on its structure: bonds 0.02 Å shorter moved one molecule's Hf 4f by 0.22 eV.", "doubts_on_the_structure": ["It counts as whole, but has 1 Si–N bond stretched by over 18%, and so has gone part of the way to a reaction."], "substrate": {"about": "Its own lines are of a hole on one atom near the clean slab's middle, which is only 3 Å under its outermost atoms, moved by their initial-state shifts to the mean of that element's atoms there.", "binding_energy_eV": {"Si 2p3/2": {"r²SCAN": 106.81, "HSE06": 106.81, "PBEsol": 106.73}, "N 1s": {"r²SCAN": 402.64, "HSE06": 402.66, "PBEsol": 402.81}}, "standard_deviation_of_those_atoms'_levels_in_r²SCAN_eV": {"Si": 0.15, "N": 0.25}, "electronic_permittivity_in_the_slab's_middle_in_r²SCAN": 4.3, "change_of_the_vacuum_level_from_the_clean_face's_in_r²SCAN_eV": -1.06}, "lines": [{"line": "Si 2p3/2", "atom": "Si1", "which_is": "Si in SiH2(NHtBu)2, bonded to 2 H and 2 N, and to N of the surface", "atoms_like_it_with_itself": 1, "bond_lengths_ang": {"H": [1.47, 1.47], "N": [1.93, 2.17], "surface N": [1.75]}, "height_over_the_clean_face's_outermost_heavy_atom_ang": 1.3, "binding_energy_eV": {"r²SCAN": 106.69, "HSE06": 106.75, "PBEsol": 106.6}, "shifts": [{"from": "the substrate's own line", "eV": {"r²SCAN": -0.12, "HSE06": -0.07, "PBEsol": -0.12}, "initial-state_part_in_r²SCAN_eV": -0.21, "final-state_part_in_r²SCAN_eV": 0.09}, {"from": "free SiH2(NHtBu)2's Si bonded to 2 H and 2 N", "eV": {"r²SCAN": 0.42, "HSE06": 0.44, "PBEsol": 0.39}, "initial-state_part_in_r²SCAN_eV": 1.81, "final-state_part_in_r²SCAN_eV": -1.39}], "in_r²SCAN": {"bader_charge_without_and_with_the_hole_e": [2.84, 2.3], "species'_gain_of_bader_electrons_with_the_hole": 0.38, "correction_for_the_hole's_images_already_included_eV": 2.14}}, {"line": "N 1s", "atom": "N2", "which_is": "N in SiH2(NHtBu)2, bonded to H, C and Si, and to Si of the surface", "atoms_like_it_with_itself": 1, "bond_lengths_ang": {"H": [1.04], "C": [1.51], "Si": [2.17], "surface Si": [1.74]}, "hydrogen_bonds": ["donated to N, 1.82 Å from the H"], "height_over_the_clean_face's_outermost_heavy_atom_ang": 1.2, "binding_energy_eV": {"r²SCAN": 403.85, "HSE06": 403.9, "PBEsol": 403.97}, "shifts": [{"from": "the substrate's own line", "eV": {"r²SCAN": 1.21, "HSE06": 1.24, "PBEsol": 1.16}, "initial-state_part_in_r²SCAN_eV": 0.98, "final-state_part_in_r²SCAN_eV": 0.23}, {"from": "free SiH2(NHtBu)2's N bonded to H, C and Si", "eV": {"r²SCAN": 0.28, "HSE06": 0.33, "PBEsol": 0.29}, "initial-state_part_in_r²SCAN_eV": 1.78, "final-state_part_in_r²SCAN_eV": -1.5}], "in_r²SCAN": {"bader_charge_without_and_with_the_hole_e": [-1.69, -1.45], "species'_gain_of_bader_electrons_with_the_hole": 0.24, "correction_for_the_hole's_images_already_included_eV": 2.14}}, {"line": "N 1s", "atom": "N3", "which_is": "N in SiH2(NHtBu)2, bonded to H, C and Si, and to Si of the surface", "atoms_like_it_with_itself": 1, "bond_lengths_ang": {"H": [1.04], "C": [1.56], "Si": [1.93], "surface Si": [1.86]}, "hydrogen_bonds": ["donated to N, 2.08 Å from the H"], "height_over_the_clean_face's_outermost_heavy_atom_ang": 1.2, "binding_energy_eV": {"r²SCAN": 404.72, "HSE06": 404.79, "PBEsol": 404.78}, "shifts": [{"from": "the substrate's own line", "eV": {"r²SCAN": 2.08, "HSE06": 2.13, "PBEsol": 1.97}, "initial-state_part_in_r²SCAN_eV": 1.85, "final-state_part_in_r²SCAN_eV": 0.23}, {"from": "free SiH2(NHtBu)2's N bonded to H, C and Si", "eV": {"r²SCAN": 1.18, "HSE06": 1.25, "PBEsol": 1.13}, "initial-state_part_in_r²SCAN_eV": 2.68, "final-state_part_in_r²SCAN_eV": -1.5}], "in_r²SCAN": {"bader_charge_without_and_with_the_hole_e": [-1.65, -1.44], "species'_gain_of_bader_electrons_with_the_hole": 0.22, "correction_for_the_hole's_images_already_included_eV": 2.15}}, {"line": "C 1s", "atom": "C4", "which_is": "C in SiH2(NHtBu)2, bonded to N and 3 C", "atoms_like_it_with_itself": 1, "bond_lengths_ang": {"N": [1.51], "C": [1.52, 1.53, 1.53]}, "height_over_the_clean_face's_outermost_heavy_atom_ang": 2.5, "binding_energy_eV": {"r²SCAN": 291.63, "HSE06": 291.69, "PBEsol": 291.71}, "shifts": [{"from": "free SiH2(NHtBu)2's C bonded to N and 3 C", "eV": {"r²SCAN": 0.2, "HSE06": 0.2, "PBEsol": 0.18}, "initial-state_part_in_r²SCAN_eV": 1.24, "final-state_part_in_r²SCAN_eV": -1.04}], "in_r²SCAN": {"bader_charge_without_and_with_the_hole_e": [0.37, -0.69], "species'_gain_of_bader_electrons_with_the_hole": 0.16, "correction_for_the_hole's_images_already_included_eV": 2.29}}, {"line": "C 1s", "atom": "C5", "which_is": "C in SiH2(NHtBu)2, bonded to 3 C and N", "atoms_like_it_with_itself": 1, "bond_lengths_ang": {"C": [1.53, 1.53, 1.53], "N": [1.56]}, "height_over_the_clean_face's_outermost_heavy_atom_ang": 2.6, "binding_energy_eV": {"r²SCAN": 292.1, "HSE06": 292.19, "PBEsol": 292.16}, "shifts": [{"from": "free SiH2(NHtBu)2's C bonded to N and 3 C", "eV": {"r²SCAN": 0.72, "HSE06": 0.74, "PBEsol": 0.68}, "initial-state_part_in_r²SCAN_eV": 1.81, "final-state_part_in_r²SCAN_eV": -1.09}], "in_r²SCAN": {"bader_charge_without_and_with_the_hole_e": [0.28, -0.74], "species'_gain_of_bader_electrons_with_the_hole": 0.16, "correction_for_the_hole's_images_already_included_eV": 2.31}}, {"line": "C 1s", "atom": "C6", "which_is": "C in SiH2(NHtBu)2, bonded to 3 H and C", "atoms_like_it_with_itself": 1, "bond_lengths_ang": {"H": [1.09, 1.09, 1.09], "C": [1.53]}, "height_over_the_clean_face's_outermost_heavy_atom_ang": 2.3, "binding_energy_eV": {"r²SCAN": 289.65, "HSE06": 289.65, "PBEsol": 289.66}, "shifts": [{"from": "free SiH2(NHtBu)2's C bonded to 3 H and C", "eV": {"r²SCAN": -0.52, "HSE06": -0.52, "PBEsol": -0.52}, "initial-state_part_in_r²SCAN_eV": 0.53, "final-state_part_in_r²SCAN_eV": -1.05}], "in_r²SCAN": {"bader_charge_without_and_with_the_hole_e": [-0.03, -1.11], "species'_gain_of_bader_electrons_with_the_hole": 0.12, "correction_for_the_hole's_images_already_included_eV": 2.27}}, {"line": "C 1s", "atom": "C7", "which_is": "C in SiH2(NHtBu)2, bonded to 3 H and C", "atoms_like_it_with_itself": 5, "bond_lengths_ang": {"H": [1.09, 1.09, 1.09], "C": [1.53]}, "height_over_the_clean_face's_outermost_heavy_atom_ang": 3.3, "binding_energy_eV": {"r²SCAN": 290.54, "HSE06": 290.56, "PBEsol": 290.54}, "shifts": [{"from": "free SiH2(NHtBu)2's C bonded to 3 H and C", "eV": {"r²SCAN": 0.38, "HSE06": 0.39, "PBEsol": 0.36}, "initial-state_part_in_r²SCAN_eV": 1.27, "final-state_part_in_r²SCAN_eV": -0.89}], "in_r²SCAN": {"bader_charge_without_and_with_the_hole_e": [-0.01, -1.1], "species'_gain_of_bader_electrons_with_the_hole": 0.13, "range_of_the_like_atoms'_initial-state_shifts_from_this_one_eV": [-0.19, 0.07], "correction_for_the_hole's_images_already_included_eV": 2.39}}, {"line": "Si 2p3/2", "atom": "Si8", "which_is": "surface Si bonded to 3 N, and to N of the species", "atoms_like_it_with_itself": 1, "bond_lengths_ang": {"N": [1.63, 1.77, 1.78], "species N": [1.86]}, "height_over_the_clean_face's_outermost_heavy_atom_ang": -0.2, "binding_energy_eV": {"r²SCAN": 106.71, "HSE06": 106.74, "PBEsol": 106.64}, "shifts": [{"from": "the substrate's own line", "eV": {"r²SCAN": -0.09, "HSE06": -0.07, "PBEsol": -0.08}, "initial-state_part_in_r²SCAN_eV": -0.09, "final-state_part_in_r²SCAN_eV": 0.0}], "in_r²SCAN": {"bader_charge_without_and_with_the_hole_e": [3.04, 2.93], "correction_for_the_hole's_images_already_included_eV": 1.99}}, {"line": "Si 2p3/2", "atom": "Si9", "which_is": "surface Si bonded to 3 N, and to N of the species", "atoms_like_it_with_itself": 1, "bond_lengths_ang": {"N": [1.73, 1.73, 1.76], "species N": [1.74]}, "height_over_the_clean_face's_outermost_heavy_atom_ang": -0.2, "binding_energy_eV": {"r²SCAN": 107.34, "HSE06": 107.36, "PBEsol": 107.22}, "shifts": [{"from": "the substrate's own line", "eV": {"r²SCAN": 0.53, "HSE06": 0.55, "PBEsol": 0.5}, "initial-state_part_in_r²SCAN_eV": 0.5, "final-state_part_in_r²SCAN_eV": 0.03}], "in_r²SCAN": {"bader_charge_without_and_with_the_hole_e": [3.07, 3.0], "correction_for_the_hole's_images_already_included_eV": 2.0}}, {"line": "N 1s", "atom": "N10", "which_is": "surface N bonded to 2 Si, and to Si of the species", "atoms_like_it_with_itself": 1, "bond_lengths_ang": {"Si": [1.73, 1.74], "species Si": [1.75]}, "height_over_the_clean_face's_outermost_heavy_atom_ang": -0.2, "binding_energy_eV": {"r²SCAN": 402.91, "HSE06": 402.94, "PBEsol": 403.06}, "shifts": [{"from": "the substrate's own line", "eV": {"r²SCAN": 0.27, "HSE06": 0.28, "PBEsol": 0.25}, "initial-state_part_in_r²SCAN_eV": 0.18, "final-state_part_in_r²SCAN_eV": 0.09}], "in_r²SCAN": {"bader_charge_without_and_with_the_hole_e": [-2.3, -1.72], "correction_for_the_hole's_images_already_included_eV": 2.01}}], "agreement_of_the_functionals": {"shifts_whose_sign_they_agree_on": 11, "shifts_whose_sign_they_disagree_on": 0, "other_shifts_within_0.1_eV_of_zero_in_one_or_more": 2, "their_mean_span": "0.06 eV, or 9% of the shifts' mean size"}, "clean_face's_top_atoms'_binding_energies_in_r²SCAN_eV": ["N bonded to 3 Si, 0.0 Å deep: 404.16", "Si bonded to 3 N, 0.5 Å deep: 107.24", "N bonded to 2 Si, 0.2 Å deep: 401.74", "Si bonded to 4 N, 1.6 Å deep: 106.64", "N bonded to 3 Si, 1.7 Å deep: 402.12", "N bonded to 3 Si, 1.7 Å deep: 402.98"], "structure": {"about": "In Å, with z along the outward normal. The atoms with lines are numbered, and the rest of the species and the slab's nearest atoms follow.", "cell_ang": [[13.158, 0.0, 0.0], [-6.579, 11.395, 0.0], [0.0, 0.0, 22.0]], "atoms": ["Si1 0.00 0.00 0.00", "N2 -1.18 -1.81 -0.05", "N3 0.82 1.75 -0.08", "C4 -1.53 -2.57 1.21", "C5 0.98 2.34 1.36", "C6 -2.85 -3.30 1.01", "C7 2.18 1.63 1.99", "Si8 -0.02 2.61 -1.49", "Si9 -0.30 -2.12 -1.52", "N10 0.58 -0.63 -1.53", "H -1.32 0.62 0.18", "H 0.72 -0.53 1.16", "C 1.29 3.84 1.41", "C -0.30 2.12 2.16", "H 1.46 4.08 2.46", "H 2.20 4.09 0.87", "H 0.47 4.46 1.05", "H -0.51 1.07 2.36", "H -0.19 2.63 3.12", "H -1.16 2.55 1.64", "H 2.33 2.01 3.00", "H 3.08 1.85 1.41", "H 2.06 0.55 2.04", "H 1.80 1.71 -0.43", "C -0.43 -3.54 1.60", "C -1.72 -1.54 2.33", "H -0.41 -4.41 0.95", "H 0.56 -3.07 1.59", "H -0.62 -3.90 2.62", "H -0.78 -1.09 2.63", "H -2.41 -0.76 2.02", "H -2.15 -2.05 3.20", "H -2.79 -4.00 0.17", "H -3.66 -2.60 0.80", "H -3.11 -3.85 1.92", "H -2.08 -1.41 -0.38", "N -1.64 2.72 -1.49", "N -1.22 -2.12 -2.98", "Si 1.22 0.19 -2.93", "N 0.79 -3.48 -1.33", "N 0.58 1.80 -2.94", "N 0.77 4.20 -1.38", "N -3.43 -1.03 -1.54", "N 3.23 2.79 -1.50", "N -1.64 -4.88 -1.54", "Si 2.43 4.16 -1.79", "Si -2.94 -1.86 -2.93", "Si -0.06 -4.92 -1.78", "N 0.73 -0.63 -4.41", "Si -2.55 2.79 -2.88", "N 2.94 0.35 -2.89", "Si -0.28 -2.04 -4.44", "Si 0.06 2.56 -4.42", "Si -0.05 5.64 -1.79", "Si -4.16 0.38 -1.77", "Si 2.44 -3.49 -1.78", "Si 3.64 1.94 -2.90", "Si -2.59 -4.83 -2.93", "N 2.87 -2.39 -3.00", "N -3.63 -3.44 -2.94"]}, "run_times": ["the ground state of a slab in VASP, in PBEsol and then r²SCAN and then HSE06, with its answer to a field (156 atoms): 1,342 s on 16 vCPUs (Intel Xeon).", "a core hole of a slab in VASP, in PBEsol and then r²SCAN and then HSE06, 10 runs (156 atoms): 733 to 1,332 s each on 16 vCPUs (AMD EPYC, Intel Xeon)."]}